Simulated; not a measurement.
{"formula": "La6RhO12", "space_group": "R-3", "property": "magnetic ground state among collinear orders", "method": {"name": "r²SCAN", "program": "dft", "known_error": "On insulators without a U in our tests, it told rightly whether a magnet has a net moment or is an antiferromagnet in 124 of 135, missed measured ordered moments by 0.4 μB on average, and gave an order to 9 of 22 that really have none. Its competing phases and elements may have used one too. Put on one zero, their energies agreed within 0.13 meV per atom in nine of ten, but about one magnetic run in fifty ended in another state."}, "notes": ["The moments are spins alone, and a site's is that within a sphere whose radius is about 0.4 of its atom's shortest bond. That holds only a third to three quarters of a 4d or 5d ion's spin.", "A label such as O2 counts that element's sites, in the structure's order."], "caution": "Some of these results are doubtful; see the notes after them.", "values": {"magnetic_order": "ferromagnetic", "kind_of_order_is_decided_in_this_method": false, "net_moment_μB_per_formula_unit": 3.0, "magnetisation_T": 0.12, "site_moments_μB": {"Rh": 1.31, "O2": 0.18}, "list_of_orders": [{"order": "parallel spins", "energy_meV_per_magnetic_atom": 0}, {"order": "spins opposed in 1/3 of the Rh–Rh pairs at 6.80 Å", "energy_meV_per_magnetic_atom": 0.4}, {"order": "spins opposed in 2/3 of the Rh–Rh pairs at 6.80 Å", "energy_meV_per_magnetic_atom": 1.2}, {"order": "spins opposed in all of the Rh–Rh pairs at 6.80 Å", "energy_meV_per_magnetic_atom": 2.0}]}, "structure": {"cell": {"a": 10.286, "c": 9.934}, "sites": [["La", "18f", 0.0486, 0.2566, 0.6489], ["Rh", "3a", 0, 0, 0], ["O", "18f", 0.0381, 0.2281, 0.4052], ["O", "18f", 0.0428, 0.178, 0.894]], "relaxed_in": "r²SCAN", "starting_structure": "a calculated one from the Alexandria database"}, "ground_state": {"method": "r²SCAN", "program": "dft", "energy_above_hull_meV_per_atom": 45}, "notes_on_the_results": {"notes": ["By their coarse meshes of k-points, the list's energies can be several meV off.", "The magnetic order is undecided, since the lowest states are too close to rank with confidence. One of them has opposed spins and no net moment, and the values are for another.", "This is the lowest state found from five collinear starts. The list's distances and energies, per Rh, are from rougher runs with fewer k-points, on the structure relaxed from parallel spins. With the full k-points, and relaxed only where that promised a gain, the best other state lies 0.4 meV per Rh higher. The gap depends on the order: in r²SCAN and on the same k-points, another state, with opposed spins and no net moment, has a gap that is 0.06 eV wider. The list leaves out the state without moments, which lies at +839.", "Without a U, the gap in r²SCAN of a compound with moments on an open d shell can be several times too narrow.", "The ground state leaves out spin–orbit coupling, which is strong on Rh, and can change or remove the moments, and with them the order and any gap."]}}